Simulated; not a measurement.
{"formula": "Y6MgIn", "space_group": "P4/mmm", "property": "optical response and colour of a metal", "method": {"name": "r²SCAN", "program": "dft", "known_error": "In our tests on 21 metals, its reflectance near 633 nm missed the measured one by 4 percentage points in the median, but by 19 to 28 in copper, TiN and AuAl₂, and in an earlier test by 38 in VN."}, "notes": ["The spectrum is that of independent particles, without local fields or spin–orbit coupling. The free electrons' damping isn't calculated, but taken as 0.1 eV. The transitions between bands are smeared by 0.1 eV, and their lifetimes, which would smooth peaks and dips, are left out.", "A reflectance is a flat surface's at normal incidence, and the colour is that of its mirror reflection in daylight. They and ε are means over polarisations. The film is free-standing and has that mean ε, and the sunlight is AM1.5G. The sphere is far smaller than the wavelength, and a value for a range is a mean over photon energy. The dip is the lowest clear local minimum from 390 to 750 nm, and its place is only rough.", "These are the figures of the magnetic order that is given, and can change much with that order. The plasma energy and colour can be far off if the moments are false.", "The lowest plasmon is taken as the first energy at which ε₁ rises through zero with an ε₂ under 2, or under 5 if that zero is sharp. The strongest peak of energy loss can lie far higher. Over 8 eV ε₁ often grazes zero, so the plasmon can be many eV wide, and another zero could have counted. Its energy hasn't been tested against measurement."], "caution": "The crystal's structure or ground state is in some doubt; see the notes after the results.", "values": {"unscreened_plasma_energy_of_free_electrons_eV": 2.54, "least_unscreened_plasma_energy_over_polarisations_eV": 2.27, "polarisation_of_plasmon_and_onset": "across c", "lowest_plasmon_eV": 12.18, "interband_onset_eV": null, "reflectance_percent": {"450 nm": 40, "550 nm": 54, "633 nm": 60, "650 nm": 61}, "permittivity_at_633_nm": {"ε1": -6.7, "ε2": 13}, "dip_in_reflectance": {"wavelength_nm": 410, "reflectance_percent": 38}, "interband_ε2": {"0.5 eV": 52, "0.75 eV": 42, "1 eV": 34, "1.25 eV": 28, "1.5 eV": 24, "2 eV": 13, "3 eV": 8.1, "5 eV": 6.2}, "plasmonic_quality_−ε1/ε2_at_633_nm": 0.5, "colour_CIELAB": {"L*": 78, "a*": 0, "b*": 14, "C*": 14}, "sunlight_absorbed_by_an_opaque_piece_percent": 43, "daylight_through_a_10_nm_film_percent": 37, "width_of_hyperbolic_range_eV": 0.0, "absorption_of_a_small_sphere_in_water_um2_per_um3": {"400 to 700 nm": 26, "700 to 1350 nm": 5.7}, "mean_interband_ε2_from_800_to_2500_nm": 35}, "structure": {"cell": {"a": 4.908, "c": 9.928}, "sites": [["Y", "1a", 0, 0, 0], ["Y", "1b", 0, 0, 0.5], ["Y", "4i", 0, 0.5, 0.2548], ["Mg", "1c", 0.5, 0.5, 0], ["In", "1d", 0.5, 0.5, 0.5]], "relaxed_in": "r²SCAN", "starting_structure": "a calculated one from the Alexandria database"}, "ground_state": {"method": "r²SCAN", "program": "dft", "energy_above_hull_meV_per_atom": 61, "magnetic_order": "ferromagnetic", "kind_of_order_is_decided_in_this_method": false}, "notes_on_the_results": {"notes": ["The free electrons' plasma energy is 2.54 eV (2.7 across c and 2.3 along c). The plasmon is given for light polarised across c, where the crystal conducts best. That polarisation's ε₁ first rises through zero at 2.88 eV, but with an ε₂ of 7.9 that is too damped to count as a plasmon. The lowest zero that is sharp, or has little loss, is the plasmon at 12.18 eV.", "Up to 8 eV, the mean ε₂ of the transitions between bands has local peaks of 9.5 at 3.4 eV and 5.9 at 6.3 eV. For light polarised across c, the ε₂ of the transitions between bands is already over 1 at 0.3 eV, the lowest energy that is looked at, so no onset is given. A clear window, in which it stays under 1 just above the plasmon, is looked for only where the plasmon lies under 5 eV.", "At 633 nm, depending on the polarisation, it reflects 58% across c and 62% along c, a contrast of 4 points.", "The absorption of a small sphere of it in water has no strong, clear peak between 0.5 and 5 eV, but rises to 75 μm² per μm³ by 5 eV. The sphere's plasmon needs ε₁ near −3.5 and a small ε₂.", "From 3.34 eV to 3.46 eV, ε₁ is negative for one polarisation and positive for another. But to count as hyperbolic it has to be larger in size than ε₂ in both, and no such range is 0.05 eV wide. Within that stretch it comes nearest at 3.41 eV, where ε is −0.40 + 9.5i across c and 0.45 + 9.6i along c.", "The remaining notes are on the crystal's structure and ground state.", "The magnetic order is undecided, since the lowest states are too close to rank with confidence. DFT often gives a metal weak moments that the real one lacks, so this one's may not be real."]}, "run_times": {"this_property": ["r²SCAN single point with independent-particle optics (8 atoms, 384 k-points, 192-point k-mesh for the optics, 142 bands, k·p interpolation between the k-points, spin-polarised): 2.6 min on 4 vCPUs (AMD EPYC)."]}}